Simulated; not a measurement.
{"formula": "Ca2Si5N8", "space_group": "Cc", "property": "dielectric response", "method": {"name": "r²SCAN perturbation theory, at 0 K", "program": "dft", "known_error": "In our tests against measurements, in r²SCAN, electronic permittivities of main-group and closed-shell compounds were typically 4% too high (65 crystals), and static ones under 20 were 4% off (85, mostly measured at room temperature)."}, "notes": ["The indices and the reflectance, at normal incidence, hold well below the gap and above the vibrations, and the polarisability is by Clausius and Mossotti's relation. A single permittivity is a mean over directions, and the single index and the reflectance follow from the mean electronic permittivity. The principal indices are listed lowest first, and the birefringence is their spread.", "Tensors have x along a and y in the plane of a and b, and a Born tensor is that of the atom at its site's listed position, with a row for each direction of the field. An element's sites are numbered in the structure's order.", "The listed frequencies are harmonic, at Γ and transverse, with each degenerate set given once. Stability away from Γ wasn't calculated.", "The static permittivity is for a cell that keeps its shape, so it leaves out any part from a piezoelectric strain.", "The remaining notes are on the crystal's structure and ground state.", "The gap in r²SCAN is typically 20 to 30% too narrow, by our tests."], "values": {"static_permittivity": 10.8, "electronic_permittivity": 4.06, "ionic_permittivity": 6.77, "refractive_index": 2.01, "principal_refractive_indices": [2.0, 2.018, 2.024], "birefringence": 0.024, "reflectance_below_the_gap": 0.113, "electronic_polarisability_Å3_per_formula_unit": 21.7, "static_permittivity_tensor": [[9.39, 0, 1.32], [0, 9.09, 0], [1.32, 0, 14.0]], "electronic_permittivity_tensor": [[4.09, 0, -0.01], [0, 4.0, 0], [-0.01, 0, 4.07]], "born_charges_e": [{"site": "Ca1", "mean": 2.37, "tensor": [[2.26, -0.14, 0.11], [-0.18, 2.51, -0.1], [0.07, -0.08, 2.34]]}, {"site": "Ca2", "mean": 2.41, "tensor": [[2.27, 0.13, 0.04], [0.17, 2.54, 0.08], [0.03, 0.09, 2.43]]}, {"site": "Si1", "mean": 2.96, "tensor": [[3.6, 0.03, -0.06], [0.02, 2.36, -0.01], [0.03, 0, 2.92]]}, {"site": "Si2", "mean": 3.25, "tensor": [[3.11, -0.2, 0.11], [0.03, 3.17, 0.15], [0.16, 0.12, 3.48]]}, {"site": "Si3", "mean": 3.19, "tensor": [[3.44, 0.07, 0.07], [0.22, 3.12, 0.11], [0, 0.07, 3.0]]}, {"site": "Si4", "mean": 3.23, "tensor": [[3.3, 0.23, -0.1], [0.33, 3.07, 0.21], [-0.03, 0.14, 3.32]]}, {"site": "Si5", "mean": 3.21, "tensor": [[3.41, 0.07, -0.06], [0.24, 3.31, 0.02], [-0.04, -0.05, 2.92]]}, {"site": "N1", "mean": -2.59, "tensor": [[-2.99, 0.12, -0.43], [0.1, -2.08, 0.35], [-0.45, 0.39, -2.71]]}, {"site": "N2", "mean": -2.56, "tensor": [[-3.31, -0.27, -0.04], [-0.32, -2.29, 0.3], [-0.07, 0.3, -2.07]]}, {"site": "N3", "mean": -2.57, "tensor": [[-2.29, -0.57, 0.5], [-0.59, -2.89, -0.36], [0.54, -0.36, -2.54]]}, {"site": "N4", "mean": -2.58, "tensor": [[-2.55, 0.43, 0.51], [0.58, -2.83, 0.15], [0.44, 0.22, -2.38]]}, {"site": "N5", "mean": -2.59, "tensor": [[-2.09, -0.61, -0.06], [-0.54, -2.76, -0.15], [-0.07, -0.29, -2.93]]}, {"site": "N6", "mean": -2.62, "tensor": [[-2.1, 0.53, -0.01], [0.53, -2.81, 0.07], [0.07, -0.09, -2.94]]}, {"site": "N7", "mean": -2.59, "tensor": [[-2.97, 0.1, -0.48], [0.11, -2.04, 0.39], [-0.54, 0.36, -2.75]]}, {"site": "N8", "mean": -2.52, "tensor": [[-3.1, -0.31, -0.1], [-0.31, -2.37, 0.31], [-0.12, 0.38, -2.09]]}], "infrared_active_frequencies_cm-1": [100, 112, 113, 130, 154, 160, 176, 178, 188, 190, 200, 206, 214, 237, 242, 248, 256, 274, 275, 276, 287, 300, 309, 320, 326, 333, 345, 356, 370, 372, 387, 395, 395, 398, 414, 425, 434, 448, 448, 455, 457, 469, 479, 489, 506, 518, 530, 556, 578, 585, 597, 620, 659, 666, 673, 694, 700, 713, 718, 740, 754, 760, 777, 787, 801, 813, 836, 838, 841, 855, 892, 897, 908, 916, 926, 939, 942, 959, 967, 968, 989, 995, 1021, 1035, 1071, 1081, 1107], "permittivity_that_each_adds": [0.07, 1.9, 0.0, 0.21, 0.06, 0.04, 0.0, 0.01, 0.16, 0.03, 0.31, 0.41, 0.03, 0.07, 0.04, 0.14, 0.05, 0.0, 0.0, 0.05, 0.0, 0.0, 0.0, 0.2, 0.01, 0.0, 0.0, 0.06, 0.13, 0.02, 0.05, 0.04, 0.2, 0.01, 0.03, 0.03, 0.01, 0.07, 0.01, 0.09, 0.05, 0.02, 0.06, 0.1, 0.04, 0.06, 0.0, 0.01, 0.03, 0.0, 0.02, 0.0, 0.01, 0.0, 0.01, 0.0, 0.07, 0.03, 0.06, 0.04, 0.13, 0.02, 0.17, 0.03, 0.16, 0.0, 0.03, 0.22, 0.1, 0.05, 0.09, 0.04, 0.0, 0.29, 0.0, 0.1, 0.03, 0.02, 0.01, 0.0, 0.08, 0.01, 0.0, 0.04, 0.0, 0.01, 0.0], "other_optical_frequencies_cm-1": [], "highest_polar_longitudinal_frequency_cm-1": 1135}, "structure": {"cell": {"a": 14.338, "b": 5.599, "c": 9.679, "beta": 111.99}, "sites": [["Ca", "4a", 0, 0.2361, 0], ["Ca", "4a", 0.1093, 0.2464, 0.6957], ["Si", "4a", 0.0571, 0.1941, 0.3511], ["Si", "4a", 0.2538, 0.0034, 0.061], ["Si", "4a", 0.2552, 0.2904, 0.3159], ["Si", "4a", 0.3549, 0.4977, 0.124], ["Si", "4a", 0.3618, 0.208, 0.866], ["N", "4a", 0.1283, 0.0098, 0.4944], ["N", "4a", 0.1306, 0.3437, 0.271], ["N", "4a", 0.2949, 0.258, 0.1677], ["N", "4a", 0.295, 0.017, 0.4138], ["N", "4a", 0.3027, 0.2476, 0.6737], ["N", "4a", 0.3331, 0.4859, 0.9329], ["N", "4a", 0.4803, 0.4968, 0.7155], ["N", "4a", 0.4861, 0.1395, 0.9275]], "relaxed_in": "r²SCAN", "starting_structure": "a calculated one from the Materials Project"}, "ground_state": {"method": "r²SCAN", "program": "dft", "energy_above_hull_meV_per_atom": 0, "magnetic_order": "none"}, "notes_on_the_results": {"notes": ["Of the 6.77 that the ions add to the mean permittivity, 1.90 comes from the vibration at 112 cm⁻¹ (kinetic energy 69% Ca, 17% N and 14% Si). The polar vibrations' mean frequency, weighted by what each adds and taken over inverse squares, is 179 cm⁻¹.", "The lowest optical vibration's kinetic energy is 42% Ca, 38% N and 20% Si, and the highest one's 79% N and 21% Si."]}, "run_times": {"this_property": ["r²SCAN DFPT Γ-point phonons, permittivity and Born charges with their ground state (30 atoms, 30 k-points, further k-points of its own for the field's response): 92 s on 16 vCPUs (AMD EPYC)."]}}